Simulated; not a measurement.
{"subject": "A step of wet etching: the Si–H bond of Si(SiH₃)₃–H, attacked in water by H₂F₃⁻, with 3 further water molecules", "context": "The cluster is a free molecule that stands for one site of silicon, with no lattice to hold it. The etchant is met in concentrated HF. Clusters and etchants are crossed systematically, so this needn't be a workable etch, and one step's rate isn't a film's etch rate.", "cluster_smiles": "[SiH3][Si:1]([SiH3])([SiH3])[H:2]", "etchant_smiles": "[F-:3].F.F", "numbered_atoms": "1 is the centre, 2 leaves it, and 3 or an atom like it attacks. Protons on N, O, S and halogens are free to move, so the names are of the starting forms.", "total_charge": -1, "method": {"search": "A learned potential (OrbMol-v2), with a correction for the solvent that we fitted to DFT, searched at random for the complexes, intermediates and saddles, with protons passing directly or by way of the other molecules. It kept only paths on which the named etchant breaks the named bond, though a water may bind the centre too, and which leave the cluster's other bonds whole. So an attack by another of the molecules, on another bond or on a capping group may be faster. Most of that search ran on a quicker network that we taught to copy the potential, which then refined the lowest. All structures are closed shells, so no path by way of radicals, or of the solid's own electrons and holes, was searched.", "structures_and_vibrations": "B3LYP-D4 in PySCF, in a C-PCM continuum of water with SMD's radii (but at least 2 Å for metals), then converged the lowest candidates, followed each saddle downhill to both its ends by relaxations in short steps, and gave the vibrations, by differences of its forces. Its basis is def2-SVP on H to F, and def2-TZVP on heavier atoms without the main groups' f functions, with diffuse functions on N, chalcogens and halogens. Every structure, vibration and energy here is from DFT or beyond. ", "energies": "Final energies are single points by PySCF, in the def2-TZVPD basis with density fitting, in SMD's continuum of water at 25 °C, with SMD18's radii for Br and I and at least 2 Å for each metal. Elements past Kr have def2's scalar-relativistic core potentials, and there is no other relativity, no spin–orbit coupling and no counterpoise correction. The second continuum is C-PCM, with 1.2 times the van der Waals radii (1.32 Å for H, and at least 2.4 Å for metals) and no surface tensions. The values in a vacuum are on the same structures. There most ions with two or more negative charges don't bind their last electrons, which only the basis holds in. CCSD(T) is a composite estimate of its basis limit in a vacuum, with ωB97M-V's solvation energy added: Hartree–Fock in quadruple zeta, MP2's correlation extrapolated from triple and quadruple zeta (both by PySCF), and Psi4's DLPNO-CCSD(T) less its local MP2 in triple zeta, with its normal cut-offs, but for a tight one on pairs and looser ones on triples. The bases are jun-cc-pV(n+d)Z for H, B to F and Al to Cl, cc-pwCVnZ for the d block, and aug-cc-pwCVnZ less its highest diffuse shell for the heavier p block, with core potentials from Cu on. The d block's outer cores and the heavier p block's d shells are correlated, and other cores are frozen. On 14 small reactions of ours, the local approximation was 0.014 eV (0.6% of their mean size) from canonical CCSD(T) on average, and at most 0.04 eV (3%), and bound every complex a little too weakly.", "charges_and_bond_orders": "Charges, Wiberg's bond orders (both in intrinsic atomic orbitals) and frontier levels are ωB97M-V's in SMD. Atoms are numbered by their lines in that point's own structure, and angles are in degrees.", "free_energies": "A free energy adds to each method's energy the zero-point and thermal terms of a rigid rotor and harmonic oscillator, with Grimme's free-rotor entropy for soft modes, at 1 mol/L. Each state is the lowest arrangement that was found for it, with no symmetry number or entropy of conformers, so values are for one bond. Changes of conformer and of hydrogen bonds, the moves of protons away from an intermediate's centre or within the reactants' and products' complexes, and a metal's uptake of water are all taken to be fast.", "barriers_and_rates": "The barrier is the largest rise in free energy along the path, from the separate reactants, their complex, or any intermediate that is reached before that rise's top. B3LYP-D4, with estimated thermal terms, judges which minima off the path are so reached. But where such a minimum seemed deep enough to raise the barrier, and its way in lay within about 30 kJ/mol of that top, ωB97M-V at 25 °C settles it for all methods. Every method's barrier is along the path that is lowest by ωB97M-V, which needn't be its own lowest. Rates are Eyring's, with no tunnelling or recrossing. The continuum is that of pure water at 25 °C at every temperature, which is a rough stand-in for a hot or concentrated bath, and its own entropy is counted in the energy. Bringing molecules together costs a gas's entropy here, so a barrier from the separate reactants probably grows too fast with temperature, by roughly 15 kJ/mol in 100 K, and these rates give no reliable activation energy."}, "known_errors": "These calculations missed their check against measurements, in every method. On 31 measured rates of molecules in water, ωB97M-V's barriers are 13 kJ/mol (17%) off on average, which is over a hundredfold in rate. It orders 49 of 53 clearly different pairs of molecules' rates rightly, but its differences are about as far off as the measured ones are large. Against 19 etch rates of Si, Ge and their compounds, each taken as one site's barrier, it's 27 kJ/mol (30%) off, and orders only 16 of 21 clear pairs rightly, so it doesn't predict selectivities. Its 22 activation energies are 30 kJ/mol (51%) too low on average. No molecule tested an oxidation, fluoride's attack on Si, or any bond of Si or Ge but Si–O, and nothing tested HfO₂, ZrO₂, a low-k film or any III–V compound but AlN. For Si–Si and Si–H bonds, ωB97M-V's barriers are 4 kJ/mol (5%) off on average against five etch rates of silicon, in baths with no oxidant. In our own tests, three new searches in place of the one, with an earlier and less thorough way of following them up, moved 102 barriers by 4 kJ/mol (6%) on average, 13 of them by over 10, and by at most 26. Converging and vibrating the structures again in a triple-zeta basis on every atom moved 21 smaller cases' barriers by 1.2 kJ/mol (1.4%) on average, and by at most 4. The forces leave out the grid's response. Adding it, on a finer grid, moved 34 structures' free energies by 0.3 kJ/mol on average (0.4% of a typical barrier), and by at most 3.", "separate_reactants": {"about": "The zero of every level is the cluster alone at 1 mol/L, and the etchant together with its waters at 1 mol/L, each in the continuum.", "cluster": {"centre": "Si2", "centre's_charge": -0.0, "centre's_neighbours": [{"atoms": "Si2–H8", "group": "H, which leaves", "length_ang": 1.491, "bond_order": 0.96, "charge": -0.09}, {"atoms": "Si2–Si1", "group": "SiH₃", "length_ang": 2.346, "bond_order": 1.0, "charge": 0.41, "angle_from_the_leaving_atom": 109}, {"atoms": "Si2–Si3", "group": "SiH₃", "length_ang": 2.346, "bond_order": 1.0, "charge": 0.41, "angle_from_the_leaving_atom": 109}, {"atoms": "Si2–Si4", "group": "SiH₃", "length_ang": 2.346, "bond_order": 1.0, "charge": 0.41, "angle_from_the_leaving_atom": 109}], "highest_filled_eV": -9.767, "lowest_empty_eV": 1.078}, "etchant_with_its_waters": {"molecules": "HF₂⁻ + HF + 3 H₂O", "highest_filled_eV": -11.493}}, "mechanism": "associative: the centre takes a new group, and the bond breaks afterwards", "lowest_path_found": [{"point": "the reactants' complex", "molecules": "Si₄H₁₀ + HF₂⁻ + HF + 3 H₂O", "free_energy_at_25_C_kJ_per_mol": {"ωB97M-V": 31.6, "PBE0-D3(BJ)": 33.1, "r²SCAN-D4": 31.6, "LC-ωPBE-D3(BJ)": 32.6, "ωB97M-V in C-PCM": 37.2}, "energy_without_thermal_terms_by_ωB97M-V_kJ_per_mol": -21.7, "centre": "Si2", "centre's_charge": -0.01, "centre's_neighbours": [{"atoms": "Si2–H5", "group": "H, which leaves", "length_ang": 1.493, "bond_order": 0.96, "charge": -0.09}, {"atoms": "Si2–Si1", "group": "SiH₃", "length_ang": 2.347, "bond_order": 1.0, "charge": 0.41, "angle_from_the_leaving_atom": 107}, {"atoms": "Si2–Si3", "group": "SiH₃", "length_ang": 2.346, "bond_order": 1.0, "charge": 0.41, "angle_from_the_leaving_atom": 108}, {"atoms": "Si2–Si4", "group": "SiH₃", "length_ang": 2.347, "bond_order": 1.0, "charge": 0.41, "angle_from_the_leaving_atom": 107}], "imaginary_modes_counted_as_real_per_cm": ["11i"]}, {"point": "saddle 1", "what": "Between the two ends of its descents, Si2–F6 forms, H21 moves from F8 to F7, H23 moves from F6 to O9 and H25 moves from O9 to O10.", "unstable_mode_per_cm": "597i", "that_mode_mostly_changes": ["O9–H25", "O10–H25"], "free_energy_at_25_C_kJ_per_mol": {"ωB97M-V": 80.1, "PBE0-D3(BJ)": 81.5, "r²SCAN-D4": 73.3, "LC-ωPBE-D3(BJ)": 88.0, "ωB97M-V in C-PCM": 91.9}, "energy_without_thermal_terms_by_ωB97M-V_kJ_per_mol": 27.0, "centre": "Si2", "centre's_charge": 0.31, "centre's_neighbours": [{"atoms": "Si2–H5", "group": "H, which leaves", "length_ang": 1.497, "bond_order": 0.89, "charge": -0.16}, {"atoms": "Si2–Si1", "group": "SiH₃", "length_ang": 2.459, "bond_order": 0.83, "charge": 0.19, "angle_from_the_leaving_atom": 91}, {"atoms": "Si2–Si3", "group": "SiH₃", "length_ang": 2.342, "bond_order": 0.97, "charge": 0.35, "angle_from_the_leaving_atom": 120}, {"atoms": "Si2–Si4", "group": "SiH₃", "length_ang": 2.34, "bond_order": 0.97, "charge": 0.38, "angle_from_the_leaving_atom": 121}, {"atoms": "Si2–F6", "group": "F", "length_ang": 1.951, "bond_order": 0.24, "charge": -0.68, "hydrogen_bonds_accepted": 1, "angle_from_the_leaving_atom": 85}], "other_changing_bonds": [{"atoms": "F7–H21", "length_ang": 1.124, "bond_order": 0.43}, {"atoms": "F8–H21", "length_ang": 1.165, "bond_order": 0.39}, {"atoms": "O9–H25", "length_ang": 1.226, "bond_order": 0.41}, {"atoms": "O10–H25", "length_ang": 1.196, "bond_order": 0.43}]}, {"point": "intermediate 1", "what": "an adduct", "molecules": "Si₄H₁₀F⁻ + 2 HF + 3 H₂O", "free_energy_at_25_C_kJ_per_mol": {"ωB97M-V": 66.4, "PBE0-D3(BJ)": 71.9, "r²SCAN-D4": 64.9, "LC-ωPBE-D3(BJ)": 77.6, "ωB97M-V in C-PCM": 74.0}, "energy_without_thermal_terms_by_ωB97M-V_kJ_per_mol": 11.6, "centre": "Si2", "centre's_charge": 0.32, "centre's_neighbours": [{"atoms": "Si2–H5", "group": "H, which leaves", "length_ang": 1.491, "bond_order": 0.91, "charge": -0.14}, {"atoms": "Si2–Si1", "group": "SiH₃", "length_ang": 2.467, "bond_order": 0.82, "charge": 0.19, "angle_from_the_leaving_atom": 91}, {"atoms": "Si2–Si3", "group": "SiH₃", "length_ang": 2.341, "bond_order": 0.97, "charge": 0.35, "angle_from_the_leaving_atom": 121}, {"atoms": "Si2–Si4", "group": "SiH₃", "length_ang": 2.341, "bond_order": 0.97, "charge": 0.35, "angle_from_the_leaving_atom": 121}, {"atoms": "Si2–F6", "group": "F", "length_ang": 1.951, "bond_order": 0.24, "charge": -0.68, "hydrogen_bonds_accepted": 1, "angle_from_the_leaving_atom": 85}], "imaginary_modes_counted_as_real_per_cm": ["13i"]}, {"point": "saddle 2", "what": "Between the two ends of its descents, Si2–H5 breaks and H27 moves from O11 to H5.", "unstable_mode_per_cm": "932i", "that_mode_mostly_changes": ["H5–H27", "O11–H27"], "free_energy_at_25_C_kJ_per_mol": {"ωB97M-V": 87.3, "PBE0-D3(BJ)": 81.4, "r²SCAN-D4": 70.8, "LC-ωPBE-D3(BJ)": 91.7, "ωB97M-V in C-PCM": 96.8}, "energy_without_thermal_terms_by_ωB97M-V_kJ_per_mol": 36.7, "centre": "Si2", "centre's_charge": 0.45, "centre's_neighbours": [{"atoms": "Si2–H5", "group": "H₂, which leaves", "length_ang": 1.878, "bond_order": 0.31, "charge": -0.3}, {"atoms": "Si2–Si1", "group": "SiH₃", "length_ang": 2.338, "bond_order": 0.97, "charge": 0.38, "angle_from_the_leaving_atom": 78}, {"atoms": "Si2–Si3", "group": "SiH₃", "length_ang": 2.339, "bond_order": 0.97, "charge": 0.37, "angle_from_the_leaving_atom": 79}, {"atoms": "Si2–Si4", "group": "SiH₃", "length_ang": 2.337, "bond_order": 0.97, "charge": 0.38, "angle_from_the_leaving_atom": 76}, {"atoms": "Si2–F6", "group": "F", "length_ang": 1.718, "bond_order": 0.44, "charge": -0.66, "hydrogen_bonds_accepted": 0, "angle_from_the_leaving_atom": 178}], "other_changing_bonds": [{"atoms": "H5–H27", "length_ang": 1.059, "bond_order": 0.36}, {"atoms": "O11–H27", "length_ang": 1.173, "bond_order": 0.47}]}, {"point": "the products' complex", "molecules": "Si₄H₉F + HF₂⁻ + H₂ + 3 H₂O", "free_energy_at_25_C_kJ_per_mol": {"ωB97M-V": -24.7, "PBE0-D3(BJ)": -2.8, "r²SCAN-D4": -16.3, "LC-ωPBE-D3(BJ)": -12.4, "ωB97M-V in C-PCM": -20.3}, "energy_without_thermal_terms_by_ωB97M-V_kJ_per_mol": -61.1, "centre": "Si2", "centre's_charge": 0.54, "centre's_neighbours": [{"atoms": "Si2–H5", "group": "H₂, which leaves", "length_ang": 5.355, "bond_order": 0, "charge": 0.01}, {"atoms": "Si2–Si1", "group": "SiH₃", "length_ang": 2.35, "bond_order": 0.97, "charge": 0.39}, {"atoms": "Si2–Si3", "group": "SiH₃", "length_ang": 2.351, "bond_order": 0.97, "charge": 0.39}, {"atoms": "Si2–Si4", "group": "SiH₃", "length_ang": 2.347, "bond_order": 0.97, "charge": 0.39}, {"atoms": "Si2–F6", "group": "F", "length_ang": 1.683, "bond_order": 0.53, "charge": -0.63, "hydrogen_bonds_accepted": 0}]}], "barrier": {"at_25_C_kJ_per_mol": {"ωB97M-V": 87.3, "PBE0-D3(BJ)": 81.5, "r²SCAN-D4": 73.3, "LC-ωPBE-D3(BJ)": 91.7, "ωB97M-V in C-PCM": 96.8}, "range_over_the_methods_kJ_per_mol": 23.5, "that_range_as_percent_of_ωB97M-V's_barrier": 27, "by_ωB97M-V_it_runs": "from the separate reactants to saddle 2", "its_parts_by_ωB97M-V_kJ_per_mol": {"energy_in_a_vacuum": 2.6, "the_continuum": 34.1, "zero_point_energy": -4.2, "thermal_enthalpy": 0.1, "minus_T_times_entropy": 54.6}, "the_same_rise_by_the_structures'_B3LYP-D4_kJ_per_mol": 100.6}, "rates": [{"celsius": 25, "barrier_by_ωB97M-V_kJ_per_mol": 87.3, "log10_of_the_rate_per_second_with_1_mol_per_L_of_etchant": {"ωB97M-V": -2.5, "PBE0-D3(BJ)": -1.5, "r²SCAN-D4": 0.0, "LC-ωPBE-D3(BJ)": -3.3, "ωB97M-V in C-PCM": -4.2}, "log10_of_the_dilute_rate_constant_from_the_separate_reactants_by_ωB97M-V_L_per_mol_s": -2.5}, {"celsius": 80, "barrier_by_ωB97M-V_kJ_per_mol": 97.6, "log10_of_the_rate_per_second_with_1_mol_per_L_of_etchant": {"ωB97M-V": -1.6, "PBE0-D3(BJ)": -0.7, "r²SCAN-D4": 0.5, "LC-ωPBE-D3(BJ)": -2.2, "ωB97M-V in C-PCM": -3.0}}], "net_reaction": {"about": "That bond's reaction with the neutral reagent, between separate molecules in the continuum with no explicit water, each at 1 mol/L but for water, which is pure. Against eight measured equilibria, ωB97M-V's net reactions are 28 kJ/mol (109%) too favourable for the four in which HF replaces a borate's OH, and 6 (47%) off on average for the rest. Against the NBS tables (Wagman et al., J. Phys. Chem. Ref. Data 11, Suppl. 2, 1982), ωB97M-V in SMD hydrates a lone HF 14 kJ/mol (43%) too weakly, and a water 4 kJ/mol (16%) too strongly, which by itself makes the side with HF too high.", "smiles": "F + [SiH3][SiH]([SiH3])[SiH3] >> F[Si]([SiH3])([SiH3])[SiH3] + [H][H]", "free_energy_at_25_C_kJ_per_mol": {"ωB97M-V": -65.8, "PBE0-D3(BJ)": -56.1, "r²SCAN-D4": -70.6, "LC-ωPBE-D3(BJ)": -60.0, "CCSD(T)": -62.2, "ωB97M-V in C-PCM": -70.2}, "energy_without_thermal_terms_by_ωB97M-V_kJ_per_mol": -60.6}, "other_saddles_or_held_points": {"about": "These are the structures' own B3LYP-D4 energies, with no thermal terms, above the reactants' complex. None is on the paths above.", "list": [{"between": ["the reactants' complex", "the products' complex"], "is_a_saddle": true, "energy_kJ_per_mol": 89.0, "changing_bonds_ang": ["Si–H 1.84", "Si–F 1.79", "H–H 1.07", "F–H 1.40", "O–H 1.05", "O–H 1.17"]}]}, "starts_in_the_search": 9205, "series": ["Si–H, with H or SiH₃ on the centre, in which what changes is the number of SiH₃ groups on the centre", "Si–H, with OH or SiH₃ on the centre, in which what changes is the number of SiH₃ groups on the centre", "Si–H, with F or SiH₃ on the centre, in which what changes is the number of SiH₃ groups on the centre", "Si–H, with SiH₃ or GeH₃ on the centre, in which what changes is the number of GeH₃ groups on the centre", "M–H with three M′H₃ groups, in which what changes is the elements M and M′", "Si–H, with SiH₃ or OSiH₃ on the centre, in which what changes is the number of OSiH₃ groups on the centre", "Si(SiH₃)₃–H with each etchant"], "structures_ang": {"the separate cluster": ["Si -0.854 -2.035 -0.219", "Si -0.554 0.232 0.304", "Si -0.176 1.452 -1.663", "Si 1.281 0.477 1.745", "H 0.366 -2.557 -0.890", "H -1.093 -2.835 1.012", "H -2.010 -2.222 -1.136", "H -1.780 0.748 0.977", "H 1.048 0.942 -2.337", "H 0.017 2.896 -1.365", "H -1.322 1.314 -2.602", "H 1.491 1.907 2.096", "H 1.077 -0.292 3.001", "H 2.510 -0.028 1.078"], "the reactants' complex": ["Si -0.551 0.777 1.973", "Si 0.165 -1.458 2.018", "Si -1.540 -2.830 1.170", "Si 2.159 -1.893 0.860", "H 0.387 -1.829 3.447", "F 3.773 0.897 -1.742", "F -1.526 3.581 -1.594", "F 0.638 3.552 -0.868", "O -0.252 -0.378 -2.083", "O 1.586 1.091 -0.742", "O -2.521 1.146 -1.959", "H -1.160 1.123 0.667", "H 0.559 1.719 2.266", "H -1.592 0.949 3.024", "H -1.193 -4.269 1.313", "H -2.828 -2.584 1.873", "H -1.738 -2.541 -0.276", "H 2.637 -3.251 1.241", "H 3.222 -0.916 1.213", "H 1.948 -1.879 -0.608", "H -1.100 0.132 -2.030", "H -0.447 3.572 -1.231", "H -2.180 2.062 -1.800", "H -0.440 -1.225 -1.650", "H 2.842 0.981 -1.330", "H 1.239 2.019 -0.782", "H -3.005 0.919 -1.150", "H 0.917 0.533 -1.219"], "saddle 1": ["Si 0.343 2.575 -2.093", "Si -0.024 1.544 0.108", "Si 1.754 0.052 -0.206", "Si 0.383 3.566 1.213", "H -1.415 1.154 -0.282", "F -0.453 0.681 1.804", "F 1.230 -3.336 2.171", "F 0.774 -4.134 0.075", "O -0.922 -1.800 2.108", "O -1.483 -2.869 0.014", "O -1.789 -1.107 -1.956", "H 1.590 3.396 -2.244", "H 0.427 1.584 -3.219", "H -0.761 3.503 -2.515", "H 1.357 -1.028 -1.154", "H 2.906 0.766 -0.830", "H 2.264 -0.614 1.025", "H -0.520 4.636 0.696", "H 1.776 4.005 0.912", "H 0.236 3.551 2.696", "H 1.038 -3.744 1.141", "H -2.664 -1.174 -2.372", "H -0.719 -0.820 1.991", "H -0.063 -2.265 2.287", "H -1.261 -2.282 1.033", "H -0.641 -3.391 -0.127", "H -1.580 -2.220 -0.743", "H -1.783 -0.230 -1.532"], "intermediate 1": ["Si 1.581 0.108 3.681", "Si -0.099 -0.792 2.114", "Si 1.433 -0.694 0.346", "Si -1.504 1.044 2.482", "H -0.235 -2.028 2.936", "F -1.440 -1.615 0.961", "F -1.394 -1.736 -3.339", "F -1.153 1.727 -1.222", "O -2.228 -0.388 -1.145", "O 0.909 1.588 -2.950", "O 0.778 -0.889 -3.893", "H 2.274 1.379 3.283", "H 2.709 -0.847 3.952", "H 1.040 0.413 5.050", "H 0.967 -1.228 -0.963", "H 2.675 -1.443 0.698", "H 1.844 0.721 0.128", "H -0.739 2.309 2.281", "H -2.726 1.127 1.634", "H -1.967 1.055 3.901", "H -1.944 -0.914 -1.926", "H -0.448 -1.378 -3.575", "H -1.924 -0.894 -0.333", "H -1.630 0.775 -1.180", "H 0.158 1.695 -2.321", "H 0.763 2.252 -3.640", "H 0.849 0.051 -3.547", "H 1.452 -1.395 -3.410"], "saddle 2": ["Si -1.667 2.629 -0.115", "Si 0.445 2.137 -0.989", "Si 1.835 0.861 0.393", "Si 0.512 1.627 -3.268", "H -0.409 0.467 -1.092", "F 1.216 3.671 -0.942", "F 0.060 -2.073 3.575", "F 1.684 -2.977 2.251", "O -1.892 -1.049 2.128", "O 0.879 -3.089 -0.255", "O -1.192 -1.491 -0.357", "H -1.858 4.067 0.239", "H -1.911 1.842 1.127", "H -2.737 2.271 -1.087", "H 2.417 -0.282 -0.361", "H 2.973 1.635 0.970", "H 1.062 0.300 1.534", "H -0.866 1.439 -3.799", "H 1.165 2.674 -4.109", "H 1.258 0.358 -3.495", "H 0.876 -2.524 2.918", "H -0.399 -2.123 -0.327", "H -1.880 -0.087 2.252", "H -1.163 -1.399 2.703", "H 0.635 -4.009 -0.437", "H 1.206 -3.083 0.682", "H -0.780 -0.463 -0.746", "H -1.469 -1.328 0.605"], "the products' complex": ["Si -1.253 1.777 2.075", "Si 0.373 2.077 0.405", "Si 2.577 1.776 1.164", "Si -0.105 1.113 -1.681", "H -4.416 -0.181 -0.398", "F 0.305 3.730 0.096", "F -1.165 -3.287 -1.751", "F 1.069 -3.236 -2.217", "O 2.432 -1.911 -0.365", "O -1.796 -1.951 0.459", "O 0.474 -0.467 0.914", "H -0.627 1.340 3.351", "H -2.266 0.766 1.680", "H -1.964 3.061 2.333", "H 3.331 0.846 0.282", "H 3.296 3.080 1.171", "H 2.603 1.231 2.547", "H 1.021 0.265 -2.150", "H -1.333 0.281 -1.626", "H -0.326 2.179 -2.700", "H -0.050 -3.263 -1.988", "H -0.353 -0.988 0.762", "H 1.962 -2.393 -1.089", "H 2.986 -1.254 -0.814", "H -1.602 -2.445 -0.375", "H -2.505 -1.333 0.224", "H -3.851 0.171 -0.769", "H 1.184 -0.984 0.461"]}, "run_times": ["search by a learned potential (OrbMol-v2) plus a model of solvation (28 atoms): 1,358 s on 32 vCPUs (Intel Xeon).", "convergence of saddles, with the descents to their ends, by B3LYP-D4 in C-PCM water, in PySCF, 3 runs (28 atoms): 754 to 983 s each on 8 vCPUs (AMD EPYC).", "relaxation of the lowest candidates by B3LYP-D4 in C-PCM water, in PySCF, 3 runs (28 atoms): 470 to 643 s each on 8 vCPUs (AMD EPYC, Intel Xeon).", "vibrations by B3LYP-D4 in C-PCM water, in PySCF, 5 runs (28 atoms): 403 to 615 s each on 32 vCPUs (AMD EPYC, Intel Xeon).", "search by a learned potential (OrbMol-v2) plus a model of solvation, 3 runs (14 atoms): 19 to 416 s each on 16 vCPUs (AMD EPYC).", "relaxation of the lowest candidates by B3LYP-D4 in C-PCM water, in PySCF, 5 runs (2 to 14 atoms): 12 to 109 s each on 4 vCPUs (AMD EPYC).", "vibrations by B3LYP-D4 in C-PCM water, in PySCF, 2 runs (14 atoms): 98 to 146 s each on 16 vCPUs (AMD EPYC).", "vibrations by B3LYP-D4 in C-PCM water, in PySCF, 3 runs (2 to 14 atoms): 4 to 177 s each on 4 vCPUs (AMD EPYC).", "search by a learned potential (OrbMol-v2) plus a model of solvation, 2 runs (2 atoms): 11 to 13 s each on 4 vCPUs (AMD EPYC).", "def2-TZVPD single points in PySCF, in four functionals in SMD water, and in ωB97M-V also in C-PCM and a vacuum, 10 runs (2 to 28 atoms): 5 to 1,274 s each on 4 vCPUs (AMD EPYC, Intel Xeon)."]}